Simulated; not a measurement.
{"formula": "NaTlNpBr6", "space_group": "P-31c", "property": "magnetic ground state among collinear orders", "method": {"name": "r²SCAN+U (U = 1 eV on Np)", "program": "dft", "known_error": "Our tests don't give its error for the magnetic order of a compound of Np or Pu, and it can choose the wrong order, or give one to a crystal that really has none."}, "notes": ["The moments are spins alone, and a site's is that within a sphere whose radius is about 0.4 of its atom's shortest bond.", "The values with spin–orbit coupling rest on a further run, with no atom moved and the spins started along c. All the others leave it out. A small change in an actinide's spin doesn't show that the coupling matters little.", "The moments on neptunium are the spins alone, without the orbital moment, which opposes the spin and is usually as large or larger. The real moments on neptunium, and their order, may be quite different, or they may vanish."], "caution": "Some of these results are doubtful; see the notes after them.", "values": {"magnetic_order": "ferromagnetic", "kind_of_order_is_decided_in_this_method": false, "net_moment_μB_per_formula_unit": 3.0, "magnetisation_T": 0.1, "site_moments_μB": {"Np": 2.99}, "with_spin_orbit": {"sizes_of_spin_moments_μB": {"Np": 2.84}, "net_spin_moment_μB_per_formula_unit": 2.88}, "without_it_on_the_same_k_points": {"sizes_of_spin_moments_μB": {"Np": 2.99}, "net_spin_moment_μB_per_formula_unit": 3.0}, "list_of_orders": [{"order": "parallel spins", "energy_meV_per_magnetic_atom": 0}, {"order": "spins opposed in none of the Np–Np pairs at 7.46 Å and half at 8.21 Å", "energy_meV_per_magnetic_atom": 0.0}, {"order": "spins opposed in none of the Np–Np pairs at 7.46 Å and all at 8.21 Å", "energy_meV_per_magnetic_atom": 0.1}, {"order": "spins opposed in 2/3 of the Np–Np pairs at 7.46 Å and half at 8.21 Å", "energy_meV_per_magnetic_atom": 0.1}]}, "structure": {"cell": {"a": 7.459, "c": 13.982}, "sites": [["Na", "2c", "1/3", "2/3", 0.25], ["Tl", "2b", 0, 0, 0], ["Np", "2d", "2/3", "1/3", 0.25], ["Br", "12i", 0.0192, 0.3738, 0.6352]], "relaxed_in": "r²SCAN+U (U = 1 eV on Np)", "starting_structure": "a calculated one from the Alexandria database"}, "ground_state": {"method": "r²SCAN+U", "program": "dft", "energy_above_hull_meV_per_atom": 8}, "notes_on_the_results": {"notes": ["By their coarse meshes of k-points, the list's energies can be several meV off.", "The magnetic order is undecided, since the lowest states are too close to rank with confidence. One of them has opposed spins and no net moment, and the values are for another. The spins lie 7.5 Å or more apart and hardly couple, so they would be paramagnetic at all but the lowest temperatures.", "This is the lowest state found from seven collinear starts. The list's distances and energies, per Np, are from rougher runs with fewer k-points, on the structure relaxed from parallel spins. The gap depends on the order: in r²SCAN+U and on the same k-points, another state, with opposed spins and no net moment, has a gap that is 0.05 eV wider. The list leaves out further states, from +0.1 up.", "The electrons with a U may settle in several states, and this is the lowest that a search found in this cell."]}}